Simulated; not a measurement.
{"material": "amorphous Zn₀.₆Ho₀.₄O₁.₂ on monolayer MoSe₂", "family": "amorphous insulators on monolayer channels", "design": {"channel": "MoSe2", "host": "Zn", "guest": "Ho", "share": 0.4, "nitrogen": 0}, "what": "one periodic stack of amorphous Zn₀.₆Ho₀.₄O₁.₂ and monolayer MoSe₂, with two interfaces", "formula": "Ho26Mo12Zn39H8O82Se24", "method": "A stack is periodic, with one perfect trigonal prismatic sheet of 12 formula units between the two faces of a film of the insulator. The film was melted and quenched alone by the learned potential PET-MAD, with every mass set to 25 u, and four hydrogens on each face, which extra anions balance (two H₂O in an oxide). Restraints kept it within 21 Å, the anions apart, and each hydrogen on an anion near its face. That potential, with D3's dispersion, laid the sheet on the film and set the stack's height. Then r²SCAN+rVV10 relaxed its atoms for up to about eight steps at Γ, and r²SCAN at one other k-point lined up the sheet and the film's middle by the potentials at their atoms. The insulator's edges are medians over 6 cells of the glass alone, which PET-MAD quenched and r²SCAN relaxed. They are from PBE0 with 1/ε∞ of exact exchange, in one snapshot of PET-MAD's zero-point and 300 K vibrations. The sheet is cut from the 2H crystal, as r²SCAN+rVV10 relaxes that. Its edges are the free sheet's in HSE06, each moved as spin–orbit coupling moves r²SCAN's. The code is our DFT code, but for the crystal, the spin–orbit shifts and the glass's ε∞, which are VASP's.", "check_against_measurements": {"summary": "This method failed its check, against 20 barriers for holes by photoemission on MoS₂ and WS₂ of one or more layers. A change of insulator was 1.31 eV off (root mean square), where 0.5 was allowed and predicting no change gives 1.28. The values were 1.0 eV off, and the worst, one each of TiO₂ and ZnO, 2.5 eV. Three changes of channel on silica were 0.95 eV off, against 0.57. Six conduction edges by internal photoemission were from 0.4 eV too low to 1.4 eV too high. These figures are from before hydrogen was tethered to the anions in the melt. The channel's gap, which the barrier for electrons subtracts, is unchecked, as are the density, the permittivity and the bonds.", "properties": {}}, "known_limit": "Where our DFT code holds a lanthanide's 4f shell in the core, it uses pslibrary's PAW files with an added f projector. That projector was set by agreement with VASP, so a repeat in VASP isn't wholly independent.", "caveats": ["The barriers rest on the dipoles of the film's faces, which the potential and the assumed amount of hydrogen set, and the standard errors leave that out. The potential feels no long-range field, and nothing keeps a film unpolarised. So a stack's barriers are for the film's middle, between faces whose own can differ by 2 eV. An insulator that is grown on a sheet may meet it quite differently, and its screening of the sheet's gap isn't included.", "A stack has a gap if r²SCAN gives it over 0.3 eV at its one k-point. The others are averaged in, and the mean is unsound if they are the majority.", "The learned potential treated Ho as Y. DFT has Ho with its 4f shell in the core, so the edges leave out any 4f levels.", "By our own rule, a cell is partly crystallised if its cations' strongest Bragg peak is over half a perfect crystal's. Glassy ones have 0.15 to 0.4 of it, and some lie between.", "The hybrid's gaps of these glasses can miss those of real films by about 2 eV either way. Silica's is 9.9 eV against a measured 8.9 (Afanas'ev and Stesmans, 2000).", "The quick quench leaves defects in some films, such as molecules of water, or silicon with under four anions."], "this_stack": {"electron_barrier_ev": 1.082, "hole_barrier_ev": 1.267, "r2scan_gap_at_one_k_point_ev": 1.77}, "mean_of_all_stacks": {"electron_barrier_ev": 1.346, "hole_barrier_ev": 1.004, "percent_with_a_gap": 100.0}, "partly_crystallised": false, "strongest_bragg_peak_of_the_cations": 0.235, "closest_pair_across_without_hydrogen": {"atoms": "Se–O", "angstrom": 2.98}, "hydrogens_on_no_anion": 0, "oxygens_with_two_or_more_hydrogens": 0, "quench_ps": 16.5, "structure_from_learned_potential": {"lattice_angstrom": [[11.46, 0.0, 0.0], [-5.73, 9.924, 0.0], [0.0, 0.0, 26.476]], "sites_fractional": [["Mo", 0.1692, 0.6698, 0.0622], ["Se", 0.8323, 0.3336, 0.0017], ["Se", 0.8371, 0.338, 0.1259], ["Mo", 0.3366, 0.0024, 0.064], ["Se", 0.002, 0.6697, 0.9998], ["Se", 0.0024, 0.6707, 0.1247], ["Mo", 0.1703, 0.1712, 0.0623], ["Se", 0.8362, 0.8381, 0.0003], ["Se", 0.8367, 0.8375, 0.125], ["Mo", 0.3376, 0.5028, 0.0619], ["Se", 0.0019, 0.1699, 0.0002], ["Se", 0.0019, 0.1711, 0.1241], ["Mo", 0.5024, 0.8361, 0.0633], ["Se", 0.1689, 0.5028, 0.9994], ["Se", 0.1709, 0.5021, 0.1232], ["Mo", 0.5024, 0.337, 0.0633], ["Se", 0.1719, 0.0028, 0.0011], ["Se", 0.1687, 0.0045, 0.1247], ["Mo", 0.6694, 0.6702, 0.0628], ["Se", 0.3371, 0.3359, 0.9994], ["Se", 0.3358, 0.3372, 0.1254], ["Mo", 0.8349, 0.0034, 0.0628], ["Se", 0.5035, 0.671, 0.0], ["Se", 0.5024, 0.6685, 0.1253], ["Mo", 0.6682, 0.1685, 0.0645], ["Se", 0.3366, 0.837, 0.0005], ["Se", 0.3341, 0.8339, 0.126], ["Mo", 0.8356, 0.5033, 0.0629], ["Se", 0.5019, 0.1689, 0.002], ["Se", 0.502, 0.1709, 0.1267], ["Mo", 0.0028, 0.8371, 0.0625], ["Se", 0.6689, 0.5028, 0.0003], ["Se", 0.6701, 0.5043, 0.1255], ["Mo", 0.0019, 0.3366, 0.0622], ["Se", 0.6678, 0.0034, 0.0008], ["Se", 0.6691, 0.0017, 0.1265], ["O", 0.2605, 0.7463, 0.7159], ["O", 0.389, 0.684, 0.7915], ["O", 0.0485, 0.4489, 0.7518], ["Ho", 0.0634, 0.9504, 0.5131], ["O", 0.0713, 0.8153, 0.3507], ["Ho", 0.1019, 0.7294, 0.2819], ["O", 0.8308, 0.7051, 0.8874], ["O", 0.9913, 0.6495, 0.7987], ["Zn", 0.4168, 0.476, 0.2667], ["O", 0.2331, 0.4027, 0.2631], ["Zn", 0.875, 0.8293, 0.6022], ["O", 0.6931, 0.9341, 0.856], ["O", 0.8425, 0.9962, 0.4231], ["O", 0.2975, 0.0875, 0.5107], ["Ho", 0.8017, 0.3523, 0.3291], ["O", 0.7439, 0.7563, 0.8011], ["O", 0.339, 0.2641, 0.3199], ["Zn", 0.1806, 0.1475, 0.8441], ["Zn", 0.4846, 0.4178, 0.6122], ["O", 0.1308, 0.5745, 0.4673], ["O", 0.4887, 0.4956, 0.8101], ["Ho", 0.1254, 0.215, 0.3079], ["Ho", 0.3279, 0.3065, 0.506], ["Zn", 0.7551, 0.5258, 0.6555], ["Zn", 0.7626, 0.122, 0.8606], ["Ho", 0.0857, 0.4647, 0.3939], ["O", 0.5567, 0.9739, 0.731], ["O", 0.0654, 0.9637, 0.7972], ["Zn", 0.8944, 0.0593, 0.6875], ["O", 0.3295, 0.8716, 0.3072], ["Ho", 0.6617, 0.6294, 0.5291], ["Zn", 0.6277, 0.3773, 0.4323], ["O", 0.8159, 0.8766, 0.6646], ["Ho", 0.3752, 0.7157, 0.3395], ["O", 0.2674, 0.5, 0.6682], ["O", 0.1251, 0.1368, 0.3922], ["O", 0.9127, 0.5052, 0.3944], ["O", 0.3652, 0.17, 0.8204], ["Ho", 0.3588, 0.6771, 0.4683], ["O", 0.6098, 0.9083, 0.3156], ["O", 0.5607, 0.454, 0.2466], ["O", 0.3028, 0.2404, 0.609], ["Zn", 0.6244, 0.7783, 0.6479], ["Ho", 0.9575, 0.9061, 0.382], ["Zn", 0.5718, 0.554, 0.7368], ["O", 0.7872, 0.2368, 0.7987], ["O", 0.3057, 0.9537, 0.6239], ["Zn", 0.0354, 0.3725, 0.8811], ["Zn", 0.3653, 0.649, 0.7168], ["O", 0.5079, 0.8366, 0.6184], ["Zn", 0.371, 0.3167, 0.7792], ["O", 0.5672, 0.6884, 0.4648], ["O", 0.9039, 0.4512, 0.5401], ["Zn", 0.108, 0.4589, 0.274], ["O", 0.9219, 0.4504, 0.8977], ["Ho", 0.8463, 0.4633, 0.7553], ["Zn", 0.1045, 0.7043, 0.675], ["Zn", 0.0853, 0.1748, 0.587], ["O", 0.1011, 0.1838, 0.5093], ["Ho", 0.5324, 0.5558, 0.3935], ["O", 0.8749, 0.215, 0.696], ["Zn", 0.2355, 0.8149, 0.5719], ["O", 0.3851, 0.8393, 0.4101], ["O", 0.0999, 0.1659, 0.6945], ["O", 0.0796, 0.8749, 0.2339], ["Zn", 0.7422, 0.5874, 0.2519], ["Zn", 0.4004, 0.9306, 0.689], ["O", 0.6395, 0.2845, 0.7389], ["O", 0.0455, 0.3104, 0.5969], ["O", 0.7401, 0.5267, 0.4805], ["Ho", 0.4496, 0.0288, 0.4756], ["Ho", 0.1731, 0.6349, 0.7933], ["Ho", 0.6782, 0.3398, 0.5443], ["O", 0.0492, 0.9954, 0.5947], ["O", 0.6404, 0.001, 0.4926], ["O", 0.075, 0.0401, 0.8988], ["O", 0.2029, 0.2999, 0.8041], ["O", 0.9865, 0.3181, 0.3255], ["O", 0.5368, 0.6074, 0.6028], ["O", 0.6099, 0.2193, 0.2926], ["O", 0.8196, 0.848, 0.5302], ["O", 0.1904, 0.5239, 0.8587], ["O", 0.9567, 0.2889, 0.4506], ["Ho", 0.6081, 0.8498, 0.781], ["O", 0.0661, 0.7672, 0.5401], ["Zn", 0.703, 0.1519, 0.7292], ["Zn", 0.5545, 0.9572, 0.563], ["O", 0.7724, 0.7671, 0.2471], ["Zn", 0.5035, 0.2516, 0.6912], ["O", 0.6497, 0.1848, 0.8923], ["Ho", 0.8815, 0.9319, 0.8502], ["O", 0.0003, 0.823, 0.4487], ["O", 0.9578, 0.1891, 0.8612], ["Zn", 0.9392, 0.9267, 0.2466], ["Zn", 0.6873, 0.7673, 0.3081], ["O", 0.5546, 0.7037, 0.7137], ["Ho", 0.1768, 0.0295, 0.6612], ["O", 0.0468, 0.8298, 0.6877], ["Ho", 0.9611, 0.6227, 0.471], ["O", 0.372, 0.8246, 0.5267], ["Zn", 0.6696, 0.5894, 0.8362], ["O", 0.8556, 0.004, 0.7639], ["O", 0.4994, 0.6243, 0.3182], ["O", 0.6433, 0.4301, 0.3626], ["O", 0.0643, 0.1139, 0.2337], ["O", 0.1618, 0.6004, 0.3279], ["Ho", 0.5895, 0.2419, 0.8203], ["O", 0.7204, 0.4527, 0.8288], ["Zn", 0.7571, 0.167, 0.4497], ["O", 0.7529, 0.5896, 0.7228], ["Zn", 0.2435, 0.8792, 0.3793], ["O", 0.608, 0.3514, 0.6315], ["Zn", 0.7191, 0.8881, 0.477], ["Zn", 0.262, 0.3292, 0.6761], ["O", 0.1503, 0.6295, 0.6105], ["Zn", 0.239, 0.0246, 0.7729], ["Ho", 0.3505, 0.6257, 0.5977], ["O", 0.2932, 0.4979, 0.5272], ["O", 0.9169, 0.0084, 0.3158], ["Zn", 0.3327, 0.5091, 0.8284], ["O", 0.0793, 0.5673, 0.2268], ["O", 0.5236, 0.4012, 0.5401], ["Ho", 0.5113, 0.0481, 0.339], ["Zn", 0.014, 0.1568, 0.4428], ["O", 0.7176, 0.1526, 0.3757], ["Ho", 0.0376, 0.4125, 0.6642], ["Ho", 0.8911, 0.8144, 0.7389], ["O", 0.4316, 0.3566, 0.4343], ["Zn", 0.9686, 0.6069, 0.5855], ["Ho", 0.06, 0.3958, 0.5215], ["O", 0.3805, 0.0689, 0.3981], ["Zn", 0.5209, 0.3225, 0.2992], ["O", 0.4302, 0.3729, 0.7102], ["Ho", 0.9885, 0.2323, 0.776], ["Zn", 0.3213, 0.2007, 0.3889], ["O", 0.9251, 0.5203, 0.6721], ["Zn", 0.8344, 0.6056, 0.3591], ["Zn", 0.8054, 0.0568, 0.3539], ["O", 0.6322, 0.2364, 0.4676], ["O", 0.5424, 0.1217, 0.5587], ["O", 0.8721, 0.5627, 0.2899], ["O", 0.7545, 0.7186, 0.3695], ["O", 0.3213, 0.5529, 0.3994], ["Zn", 0.9005, 0.5866, 0.8622], ["O", 0.3487, 0.0732, 0.7148], ["Zn", 0.3796, 0.1161, 0.58], ["O", 0.8105, 0.6342, 0.5941], ["H", 0.1137, 0.1485, 0.2029], ["H", 0.6221, 0.927, 0.2799], ["H", 0.1149, 0.5639, 0.1943], ["H", 0.1585, 0.9586, 0.2253], ["H", 0.8158, 0.6929, 0.9234], ["H", 0.8301, 0.3774, 0.9024], ["H", 0.069, 0.0983, 0.9237], ["H", 0.6024, 0.1376, 0.9224]]}, "structure_after_r2scan": {"lattice_angstrom": [[11.46, 0.0, 0.0], [-5.73, 9.924, 0.0], [0.0, 0.0, 26.476]], "sites_fractional": [["Mo", 0.2314, 0.7187, 0.0666], ["Se", 0.8954, 0.383, 0.006], ["Se", 0.8982, 0.3845, 0.131], ["Mo", 0.3982, 0.0517, 0.0683], ["Se", 0.0634, 0.7172, 0.004], ["Se", 0.0656, 0.7197, 0.1295], ["Mo", 0.2322, 0.219, 0.0668], ["Se", 0.8966, 0.8839, 0.0047], ["Se", 0.8992, 0.8863, 0.1301], ["Mo", 0.3994, 0.5515, 0.0671], ["Se", 0.0647, 0.2191, 0.0042], ["Se", 0.0648, 0.2202, 0.1289], ["Mo", 0.5648, 0.8841, 0.0677], ["Se", 0.2321, 0.5519, 0.004], ["Se", 0.2333, 0.5522, 0.1287], ["Mo", 0.5641, 0.3848, 0.0688], ["Se", 0.2331, 0.0516, 0.0045], ["Se", 0.2306, 0.052, 0.13], ["Mo", 0.7313, 0.7184, 0.0683], ["Se", 0.3999, 0.3851, 0.0045], ["Se", 0.3968, 0.3845, 0.1308], ["Mo", 0.8977, 0.0517, 0.0671], ["Se", 0.566, 0.7186, 0.0047], ["Se", 0.5644, 0.7174, 0.131], ["Mo", 0.7306, 0.2173, 0.0687], ["Se", 0.3993, 0.8864, 0.0048], ["Se", 0.3973, 0.8835, 0.1305], ["Mo", 0.8984, 0.5513, 0.0681], ["Se", 0.5645, 0.2187, 0.0062], ["Se", 0.564, 0.218, 0.1318], ["Mo", 0.0648, 0.8852, 0.0669], ["Se", 0.7308, 0.5506, 0.006], ["Se", 0.7323, 0.5521, 0.1315], ["Mo", 0.0644, 0.3857, 0.067], ["Se", 0.7304, 0.0519, 0.0049], ["Se", 0.7317, 0.0502, 0.1309], ["O", 0.2451, 0.7322, 0.7141], ["O", 0.3784, 0.6715, 0.7885], ["O", 0.0362, 0.4326, 0.7484], ["Ho", 0.0537, 0.942, 0.5118], ["O", 0.0505, 0.803, 0.3497], ["Ho", 0.0849, 0.7162, 0.2829], ["O", 0.8242, 0.6978, 0.8848], ["O", 0.9809, 0.6288, 0.7981], ["Zn", 0.3946, 0.4564, 0.272], ["O", 0.2113, 0.3905, 0.264], ["Zn", 0.8619, 0.8164, 0.5986], ["O", 0.6813, 0.9229, 0.8525], ["O", 0.8269, 0.9848, 0.4231], ["O", 0.2848, 0.0782, 0.5092], ["Ho", 0.7832, 0.3405, 0.332], ["O", 0.7319, 0.748, 0.7987], ["O", 0.3259, 0.267, 0.3211], ["Zn", 0.165, 0.1373, 0.8425], ["Zn", 0.4712, 0.4061, 0.6113], ["O", 0.1158, 0.5664, 0.4674], ["O", 0.4773, 0.4804, 0.8074], ["Ho", 0.1064, 0.2067, 0.31], ["Ho", 0.313, 0.2972, 0.5064], ["Zn", 0.7408, 0.5139, 0.6548], ["Zn", 0.7505, 0.1106, 0.8537], ["Ho", 0.0711, 0.4569, 0.3946], ["O", 0.5394, 0.964, 0.7306], ["O", 0.0449, 0.9547, 0.7935], ["Zn", 0.8754, 0.049, 0.6814], ["O", 0.3119, 0.8605, 0.308], ["Ho", 0.6461, 0.6171, 0.528], ["Zn", 0.6095, 0.3659, 0.4331], ["O", 0.8009, 0.8662, 0.6598], ["Ho", 0.3593, 0.7065, 0.3411], ["O", 0.2535, 0.4894, 0.6659], ["O", 0.1087, 0.1235, 0.3912], ["O", 0.8999, 0.4974, 0.3952], ["O", 0.3507, 0.1566, 0.8178], ["Ho", 0.3428, 0.6682, 0.4683], ["O", 0.5916, 0.8968, 0.3166], ["O", 0.5439, 0.444, 0.2479], ["O", 0.2862, 0.2293, 0.6068], ["Zn", 0.6084, 0.7639, 0.6445], ["Ho", 0.9395, 0.8942, 0.3822], ["Zn", 0.558, 0.5408, 0.7342], ["O", 0.7782, 0.2305, 0.7946], ["O", 0.2878, 0.9428, 0.623], ["Zn", 0.0202, 0.3546, 0.8736], ["Zn", 0.3558, 0.6396, 0.7142], ["O", 0.4886, 0.8208, 0.6165], ["Zn", 0.3567, 0.3024, 0.7757], ["O", 0.5496, 0.6758, 0.4647], ["O", 0.8877, 0.4395, 0.5386], ["Zn", 0.0866, 0.4474, 0.2759], ["O", 0.9081, 0.4309, 0.8951], ["Ho", 0.8348, 0.4503, 0.754], ["Zn", 0.0879, 0.6942, 0.6746], ["Zn", 0.0681, 0.1628, 0.5845], ["O", 0.0878, 0.1702, 0.508], ["Ho", 0.5161, 0.5467, 0.3946], ["O", 0.8602, 0.2059, 0.6916], ["Zn", 0.2183, 0.8024, 0.5713], ["O", 0.372, 0.8301, 0.41], ["O", 0.0828, 0.1552, 0.694], ["O", 0.0695, 0.8633, 0.2339], ["Zn", 0.7276, 0.5734, 0.2518], ["Zn", 0.3823, 0.9189, 0.6884], ["O", 0.6251, 0.2747, 0.7375], ["O", 0.0311, 0.3004, 0.5951], ["O", 0.7256, 0.5177, 0.48], ["Ho", 0.4344, 0.0182, 0.4751], ["Ho", 0.1608, 0.6169, 0.7899], ["Ho", 0.6626, 0.3283, 0.5438], ["O", 0.0352, 0.984, 0.5929], ["O", 0.624, 0.9894, 0.492], ["O", 0.0629, 0.0286, 0.8977], ["O", 0.1892, 0.2858, 0.8003], ["O", 0.9687, 0.3086, 0.3277], ["O", 0.5189, 0.5938, 0.6001], ["O", 0.5933, 0.2074, 0.2944], ["O", 0.8071, 0.8338, 0.5275], ["O", 0.1783, 0.5077, 0.8553], ["O", 0.9435, 0.28, 0.4505], ["Ho", 0.5952, 0.8394, 0.7784], ["O", 0.0478, 0.7566, 0.5401], ["Zn", 0.6891, 0.1412, 0.7267], ["Zn", 0.5369, 0.9456, 0.5624], ["O", 0.7614, 0.7555, 0.2477], ["Zn", 0.4886, 0.2383, 0.6893], ["O", 0.6391, 0.1729, 0.8879], ["Ho", 0.8697, 0.9213, 0.8468], ["O", 0.9911, 0.8148, 0.4476], ["O", 0.9458, 0.1711, 0.8544], ["Zn", 0.9292, 0.9153, 0.2494], ["Zn", 0.6684, 0.7506, 0.3072], ["O", 0.5463, 0.6944, 0.7117], ["Ho", 0.1602, 0.0189, 0.6596], ["O", 0.0313, 0.8213, 0.6871], ["Ho", 0.9457, 0.6133, 0.4708], ["O", 0.3553, 0.8182, 0.5247], ["Zn", 0.6617, 0.5797, 0.8318], ["O", 0.8341, 0.9894, 0.7578], ["O", 0.4821, 0.6133, 0.3202], ["O", 0.6311, 0.42, 0.3635], ["O", 0.0585, 0.1029, 0.2373], ["O", 0.1474, 0.5918, 0.3292], ["Ho", 0.5756, 0.2326, 0.8177], ["O", 0.7089, 0.4406, 0.8268], ["Zn", 0.7424, 0.1563, 0.4503], ["O", 0.7417, 0.5798, 0.7221], ["Zn", 0.2258, 0.8712, 0.3777], ["O", 0.5948, 0.3392, 0.6301], ["Zn", 0.7028, 0.8761, 0.477], ["Zn", 0.2459, 0.3171, 0.6732], ["O", 0.1347, 0.6159, 0.6084], ["Zn", 0.2201, 0.0131, 0.7709], ["Ho", 0.333, 0.6117, 0.5962], ["O", 0.2758, 0.4873, 0.5258], ["O", 0.902, 0.9996, 0.3162], ["Zn", 0.3231, 0.4967, 0.8252], ["O", 0.0682, 0.5589, 0.226], ["O", 0.5093, 0.3893, 0.539], ["Ho", 0.4951, 0.0356, 0.34], ["Zn", 0.9987, 0.146, 0.4424], ["O", 0.7003, 0.1406, 0.3765], ["Ho", 0.0252, 0.4047, 0.6621], ["Ho", 0.8693, 0.8075, 0.734], ["O", 0.4159, 0.3485, 0.4347], ["Zn", 0.9521, 0.5942, 0.5848], ["Ho", 0.0444, 0.3879, 0.5206], ["O", 0.3652, 0.0589, 0.3973], ["Zn", 0.5072, 0.3126, 0.3008], ["O", 0.4158, 0.3622, 0.7066], ["Ho", 0.9783, 0.2156, 0.7695], ["Zn", 0.3064, 0.1926, 0.3891], ["O", 0.9127, 0.511, 0.6713], ["Zn", 0.8205, 0.5965, 0.3592], ["Zn", 0.7864, 0.0422, 0.3547], ["O", 0.6162, 0.225, 0.4679], ["O", 0.5274, 0.1114, 0.5579], ["O", 0.8578, 0.5479, 0.2902], ["O", 0.7386, 0.7079, 0.3698], ["O", 0.3054, 0.5451, 0.3999], ["Zn", 0.8876, 0.5713, 0.8612], ["O", 0.3307, 0.0632, 0.7126], ["Zn", 0.3644, 0.1048, 0.5792], ["O", 0.7923, 0.6197, 0.5925], ["H", 0.1189, 0.1383, 0.209], ["H", 0.6048, 0.9173, 0.2809], ["H", 0.1313, 0.569, 0.1999], ["H", 0.1493, 0.9492, 0.2281], ["H", 0.8086, 0.6863, 0.9208], ["H", 0.8163, 0.3584, 0.9004], ["H", 0.0546, 0.0873, 0.9218], ["H", 0.5886, 0.1199, 0.9165]]}, "definitions": "The barrier for holes is the channel's valence edge less the insulator's, and that for electrons is the insulator's conduction edge less the channel's. By our own rule, the glass's valence edge passes over one filled level for every 20 anions, which in oxides usually puts it 0.2 to 0.7 eV under the highest, and with nitrogen can put it further. Its conduction edge passes over up to as many empty levels that are spread over fewer than ten atoms.", "run_times": ["r²SCAN and HSE06 on the channel in our DFT code, 2 runs (3 to 12 atoms): 10 to 58 s each on 16 vCPUs (AMD EPYC).", "melt, quench and vibrations of the glass with PET-MAD, 6 runs (121 atoms): 2,553 to 4,402 s each on 4 vCPUs (AMD EPYC).", "r²SCAN relaxation of the glass in our DFT code, 6 runs (121 atoms): 184 to 1,174 s each on 16 vCPUs (AMD EPYC, Intel Xeon).", "levels of the glass in our DFT code, once with HSE06 and twice with dielectric-dependent PBE0, 6 runs (121 atoms): 358 to 782 s each on 16 vCPUs (AMD EPYC, Intel Xeon).", "melt and quench of the film with PET-MAD, 16 runs (155 atoms): 1,091 to 3,408 s each on 4 vCPUs (AMD EPYC, Intel Xeon).", "relaxation of the sheet on the film with PET-MAD and D3, 16 runs (191 atoms): 357 to 1,257 s each on 4 vCPUs (AMD EPYC).", "r²SCAN+rVV10 relaxation of the stack in our DFT code, 15 runs (191 atoms): 108 to 207 s each on 16 vCPUs (AMD EPYC, Intel Xeon).", "r²SCAN+rVV10 relaxation of the stack in our DFT code, with no result as it stopped with an error, 2 runs: 289 to 311 s each on 16 vCPUs (AMD EPYC)."]}